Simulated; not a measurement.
{"material": "amorphous Ga₀.₇Tb₀.₃O₁.₅ on 4H-SiC", "family": "amorphous insulators on GaN and silicon carbide", "design": {"channel": "4H-SiC", "host": "Ga", "guest": "Tb", "share": 0.3, "nitrogen": 0}, "what": "one periodic stack of amorphous Ga₀.₇Tb₀.₃O₁.₅ and 4H-SiC(0001), with two interfaces", "formula": "Ga28Tb12C120H24O72Si120", "method": "Quenched from the melt with the learned potential PET-MAD, and partly relaxed in r²SCAN (our DFT code) with the channel's inner planes held. The barriers use this stack's line-up, HSE06 edges for the channel, and dielectric-dependent PBE0 edges for the vibrating glass. The channel is two mirrored halves, whose backs are capped with hydrogen and face each other across a gap.", "check_against_measurements": {"summary": "Barriers for holes were compared with 18 photoemission values from three groups, mostly of simple oxides on GaN. A change of insulator within one group's values was 0.63 eV off, against 1.03 eV for predicting no change, but among the metal oxides alone it was hardly better than predicting no change. Barriers for electrons failed the same check (1.6 eV off, no better than no change), and oxynitrides, the interface's own dipole and the other properties are unchecked.", "properties": {"barrier for holes": {"bar": "missed, with an error in a change of 0.63 eV, where 0.5 was allowed and predicting no change gives 1.03", "least_change_taken_as_resolved": "0.65 eV"}}, "failed": {"barrier for electrons": "an error in a change of 1.63 eV, against a bar of 0.50 and 1.60 for predicting no change"}}, "known_limit": "Against 12 measured cases on GaN and SiC, ten of this method's conduction edges were within about 0.8 eV, as often high as low. MgO's was about 3 eV too low, and that of an oxide of Al and Ti 1.5 eV too high. So a change in the barrier for electrons between insulators was no better than predicting none. Where our DFT code holds a lanthanide's 4f shell in the core, it uses pslibrary's PAW files with an added f projector. That projector was set by agreement with VASP, so a repeat in VASP isn't wholly independent.", "caveats": ["The learned potential treated Tb as Y. DFT has Tb with its 4f shell in the core, so the edges leave out any 4f levels.", "By our own rule, a cell is partly crystallised if its cations' strongest Bragg peak is over half a perfect crystal's. Glassy ones have 0.15 to 0.4 of it, and some lie between.", "The hybrid's gaps of these glasses can miss those of real films by about 2 eV either way. Silica's is 9.9 eV against a measured 8.9 (Afanas'ev and Stesmans, 2000), and MgO's barriers on GaN are 2.3 eV for holes and 0.1 for electrons, against a measured 1.2 and 2.8 (Supardan and colleagues, 2019)."], "quench_ps": 13.8, "partly_crystallised": false, "strongest_bragg_peak_of_the_cations": 0.165, "barriers_ev": {"electrons": -0.682, "holes": 2.645}, "r2scan_gap_at_one_k_point_ev": 1.959, "largest_force_left_ev_angstrom": 0.073, "structure_from_learned_potential": {"lattice_angstrom": [[9.228, 5.328, 0.0], [-9.228, 5.328, 0.0], [0.0, 0.0, 43.84]], "sites_fractional": [["Si", 0.0036, 0.5021, 0.6253], ["Si", 0.1676, 0.8365, 0.6244], ["Si", 0.9954, 0.9963, 0.6259], ["Si", 0.1676, 0.3307, 0.6266], ["Si", 0.3349, 0.6657, 0.6247], ["Si", 0.3387, 0.1695, 0.6251], ["Si", 0.5054, 0.5012, 0.6265], ["Si", 0.6664, 0.8343, 0.6245], ["Si", 0.4994, 0.9995, 0.6251], ["Si", 0.6674, 0.3306, 0.625], ["Si", 0.8346, 0.6642, 0.6246], ["Si", 0.8343, 0.1663, 0.6246], ["C", 0.1689, 0.6688, 0.6106], ["C", 0.3348, 0.0012, 0.6106], ["C", 0.1662, 0.1633, 0.6122], ["C", 0.3355, 0.4984, 0.6119], ["C", 0.4994, 0.8335, 0.6107], ["C", 0.5029, 0.3349, 0.6106], ["C", 0.6691, 0.6675, 0.6109], ["C", 0.834, 0.9999, 0.6103], ["C", 0.6662, 0.1642, 0.6108], ["C", 0.8346, 0.4979, 0.6109], ["C", 0.9993, 0.8327, 0.6108], ["C", 0.0024, 0.3344, 0.6114], ["Si", 0.167, 0.667, 0.5677], ["Si", 0.3336, 0.0002, 0.5676], ["Si", 0.1663, 0.166, 0.5683], ["Si", 0.3337, 0.4995, 0.5683], ["Si", 0.4997, 0.8335, 0.5676], ["Si", 0.5004, 0.3338, 0.5678], ["Si", 0.6669, 0.6665, 0.5679], ["Si", 0.8337, 0.9999, 0.5676], ["Si", 0.6663, 0.166, 0.5677], ["Si", 0.8334, 0.4994, 0.5678], ["Si", 0.9996, 0.8334, 0.5677], ["Si", 0.0006, 0.3338, 0.5681], ["C", 0.1667, 0.5, 0.5534], ["C", 0.3333, 0.8333, 0.5534], ["C", 0.1667, 1.0, 0.5534], ["C", 0.3333, 0.3333, 0.5534], ["C", 0.5, 0.6667, 0.5534], ["C", 0.5, 0.1667, 0.5534], ["C", 0.6667, 0.5, 0.5534], ["C", 0.8333, 0.8333, 0.5534], ["C", 0.6667, 1.0, 0.5534], ["C", 0.8333, 0.3333, 0.5534], ["C", 0.0, 0.6667, 0.5534], ["C", 0.0, 0.1667, 0.5534], ["Si", 0.1667, 0.5, 0.5102], ["Si", 0.3333, 0.8333, 0.5102], ["Si", 0.1667, 1.0, 0.5102], ["Si", 0.3333, 0.3333, 0.5102], ["Si", 0.5, 0.6667, 0.5102], ["Si", 0.5, 0.1667, 0.5102], ["Si", 0.6667, 0.5, 0.5102], ["Si", 0.8333, 0.8333, 0.5102], ["Si", 0.6667, 1.0, 0.5102], ["Si", 0.8333, 0.3333, 0.5102], ["Si", 0.0, 0.6667, 0.5102], ["Si", 0.0, 0.1667, 0.5102], ["C", 0.1667, 0.6667, 0.4958], ["C", 0.3333, 0.0, 0.4958], ["C", 0.1667, 0.1667, 0.4958], ["C", 0.3333, 0.5, 0.4958], ["C", 0.5, 0.8333, 0.4958], ["C", 0.5, 0.3333, 0.4958], ["C", 0.6667, 0.6667, 0.4958], ["C", 0.8333, 0.0, 0.4958], ["C", 0.6667, 0.1667, 0.4958], ["C", 0.8333, 0.5, 0.4958], ["C", 0.0, 0.8333, 0.4958], ["C", 0.0, 0.3333, 0.4958], ["Si", 0.1667, 0.6667, 0.4528], ["Si", 0.3333, 0.0, 0.4528], ["Si", 0.1667, 0.1667, 0.4528], ["Si", 0.3333, 0.5, 0.4528], ["Si", 0.5, 0.8333, 0.4528], ["Si", 0.5, 0.3333, 0.4528], ["Si", 0.6667, 0.6667, 0.4528], ["Si", 0.8333, 0.0, 0.4528], ["Si", 0.6667, 0.1667, 0.4528], ["Si", 0.8333, 0.5, 0.4528], ["Si", 0.0, 0.8333, 0.4528], ["Si", 0.0, 0.3333, 0.4528], ["C", 1.0, 0.5, 0.4386], ["C", 0.1667, 0.8333, 0.4386], ["C", 0.0, 0.0, 0.4386], ["C", 0.1667, 0.3333, 0.4386], ["C", 0.3333, 0.6667, 0.4386], ["C", 0.3333, 0.1667, 0.4386], ["C", 0.5, 0.5, 0.4386], ["C", 0.6667, 0.8333, 0.4386], ["C", 0.5, 1.0, 0.4386], ["C", 0.6667, 0.3333, 0.4386], ["C", 0.8333, 0.6667, 0.4386], ["C", 0.8333, 0.1667, 0.4386], ["Si", 1.0, 0.5, 0.3954], ["Si", 0.1667, 0.8333, 0.3954], ["Si", 0.0, 0.0, 0.3954], ["Si", 0.1667, 0.3333, 0.3954], ["Si", 0.3333, 0.6667, 0.3954], ["Si", 0.3333, 0.1667, 0.3954], ["Si", 0.5, 0.5, 0.3954], ["Si", 0.6667, 0.8333, 0.3954], ["Si", 0.5, 1.0, 0.3954], ["Si", 0.6667, 0.3333, 0.3954], ["Si", 0.8333, 0.6667, 0.3954], ["Si", 0.8333, 0.1667, 0.3954], ["C", 0.1667, 0.6667, 0.381], ["C", 0.3333, 0.0, 0.381], ["C", 0.1667, 0.1667, 0.381], ["C", 0.3333, 0.5, 0.381], ["C", 0.5, 0.8333, 0.381], ["C", 0.5, 0.3333, 0.381], ["C", 0.6667, 0.6667, 0.381], ["C", 0.8333, 0.0, 0.381], ["C", 0.6667, 0.1667, 0.381], ["C", 0.8333, 0.5, 0.381], ["C", 0.0, 0.8333, 0.381], ["C", 0.0, 0.3333, 0.381], ["H", 0.1667, 0.6667, 0.3566], ["H", 0.3333, 0.0, 0.3566], ["H", 0.1667, 0.1667, 0.3566], ["H", 0.3333, 0.5, 0.3566], ["H", 0.5, 0.8333, 0.3566], ["H", 0.5, 0.3333, 0.3566], ["H", 0.6667, 0.6667, 0.3566], ["H", 0.8333, 0.0, 0.3566], ["H", 0.6667, 0.1667, 0.3566], ["H", 0.8333, 0.5, 0.3566], ["H", 0.0, 0.8333, 0.3566], ["H", 0.0, 0.3333, 0.3566], ["Si", 0.0035, 0.5057, 0.9988], ["Si", 0.1717, 0.8336, 0.9988], ["Si", 0.0032, 0.0036, 0.9975], ["Si", 0.1621, 0.3365, 0.9998], ["Si", 0.3382, 0.6681, 0.9989], ["Si", 0.3329, 0.1694, 0.0008], ["Si", 0.4993, 0.4996, 0.0007], ["Si", 0.6726, 0.8403, 0.0017], ["Si", 0.5036, 0.0085, 0.9996], ["Si", 0.6732, 0.339, 0.9996], ["Si", 0.8348, 0.6722, 0.9966], ["Si", 0.8333, 0.1687, 0.0009], ["C", 0.1714, 0.6689, 0.0138], ["C", 0.3349, 0.0027, 0.0138], ["C", 0.1668, 0.1698, 0.0137], ["C", 0.3335, 0.5007, 0.0144], ["C", 0.5031, 0.8397, 0.0136], ["C", 0.503, 0.3346, 0.0142], ["C", 0.6679, 0.6689, 0.0135], ["C", 0.8388, 0.0048, 0.0147], ["C", 0.6679, 0.1708, 0.0147], ["C", 0.8357, 0.5067, 0.013], ["C", 0.0029, 0.8354, 0.0124], ["C", 0.9977, 0.3365, 0.0146], ["Si", 0.1673, 0.6668, 0.0569], ["Si", 0.3334, 0.0001, 0.0573], ["Si", 0.1663, 0.1668, 0.057], ["Si", 0.3331, 0.5001, 0.0573], ["Si", 0.5002, 0.8347, 0.0572], ["Si", 0.5006, 0.3335, 0.0574], ["Si", 0.6674, 0.6669, 0.0571], ["Si", 0.835, 0.001, 0.0575], ["Si", 0.6666, 0.1673, 0.0576], ["Si", 0.8338, 0.5017, 0.0567], ["Si", 0.0003, 0.8333, 0.0563], ["Si", 0.9996, 0.3341, 0.0574], ["C", 0.1667, 0.5, 0.0717], ["C", 0.3333, 0.8333, 0.0717], ["C", 0.1667, 1.0, 0.0717], ["C", 0.3333, 0.3333, 0.0717], ["C", 0.5, 0.6667, 0.0717], ["C", 0.5, 0.1667, 0.0717], ["C", 0.6667, 0.5, 0.0717], ["C", 0.8333, 0.8333, 0.0717], ["C", 0.6667, 1.0, 0.0717], ["C", 0.8333, 0.3333, 0.0717], ["C", 0.0, 0.6667, 0.0717], ["C", 0.0, 0.1667, 0.0717], ["Si", 0.1667, 0.5, 0.1149], ["Si", 0.3333, 0.8333, 0.1149], ["Si", 0.1667, 1.0, 0.1149], ["Si", 0.3333, 0.3333, 0.1149], ["Si", 0.5, 0.6667, 0.1149], ["Si", 0.5, 0.1667, 0.1149], ["Si", 0.6667, 0.5, 0.1149], ["Si", 0.8333, 0.8333, 0.1149], ["Si", 0.6667, 1.0, 0.1149], ["Si", 0.8333, 0.3333, 0.1149], ["Si", 0.0, 0.6667, 0.1149], ["Si", 0.0, 0.1667, 0.1149], ["C", 0.1667, 0.6667, 0.1293], ["C", 0.3333, 0.0, 0.1293], ["C", 0.1667, 0.1667, 0.1293], ["C", 0.3333, 0.5, 0.1293], ["C", 0.5, 0.8333, 0.1293], ["C", 0.5, 0.3333, 0.1293], ["C", 0.6667, 0.6667, 0.1293], ["C", 0.8333, 0.0, 0.1293], ["C", 0.6667, 0.1667, 0.1293], ["C", 0.8333, 0.5, 0.1293], ["C", 0.0, 0.8333, 0.1293], ["C", 0.0, 0.3333, 0.1293], ["Si", 0.1667, 0.6667, 0.1723], ["Si", 0.3333, 0.0, 0.1723], ["Si", 0.1667, 0.1667, 0.1723], ["Si", 0.3333, 0.5, 0.1723], ["Si", 0.5, 0.8333, 0.1723], ["Si", 0.5, 0.3333, 0.1723], ["Si", 0.6667, 0.6667, 0.1723], ["Si", 0.8333, 0.0, 0.1723], ["Si", 0.6667, 0.1667, 0.1723], ["Si", 0.8333, 0.5, 0.1723], ["Si", 0.0, 0.8333, 0.1723], ["Si", 0.0, 0.3333, 0.1723], ["C", 1.0, 0.5, 0.1865], ["C", 0.1667, 0.8333, 0.1865], ["C", 0.0, 0.0, 0.1865], ["C", 0.1667, 0.3333, 0.1865], ["C", 0.3333, 0.6667, 0.1865], ["C", 0.3333, 0.1667, 0.1865], ["C", 0.5, 0.5, 0.1865], ["C", 0.6667, 0.8333, 0.1865], ["C", 0.5, 1.0, 0.1865], ["C", 0.6667, 0.3333, 0.1865], ["C", 0.8333, 0.6667, 0.1865], ["C", 0.8333, 0.1667, 0.1865], ["Si", 1.0, 0.5, 0.2297], ["Si", 0.1667, 0.8333, 0.2297], ["Si", 0.0, 0.0, 0.2297], ["Si", 0.1667, 0.3333, 0.2297], ["Si", 0.3333, 0.6667, 0.2297], ["Si", 0.3333, 0.1667, 0.2297], ["Si", 0.5, 0.5, 0.2297], ["Si", 0.6667, 0.8333, 0.2297], ["Si", 0.5, 1.0, 0.2297], ["Si", 0.6667, 0.3333, 0.2297], ["Si", 0.8333, 0.6667, 0.2297], ["Si", 0.8333, 0.1667, 0.2297], ["C", 0.1667, 0.6667, 0.2441], ["C", 0.3333, 0.0, 0.2441], ["C", 0.1667, 0.1667, 0.2441], ["C", 0.3333, 0.5, 0.2441], ["C", 0.5, 0.8333, 0.2441], ["C", 0.5, 0.3333, 0.2441], ["C", 0.6667, 0.6667, 0.2441], ["C", 0.8333, 0.0, 0.2441], ["C", 0.6667, 0.1667, 0.2441], ["C", 0.8333, 0.5, 0.2441], ["C", 0.0, 0.8333, 0.2441], ["C", 0.0, 0.3333, 0.2441], ["H", 0.1667, 0.6667, 0.2685], ["H", 0.3333, 0.0, 0.2685], ["H", 0.1667, 0.1667, 0.2685], ["H", 0.3333, 0.5, 0.2685], ["H", 0.5, 0.8333, 0.2685], ["H", 0.5, 0.3333, 0.2685], ["H", 0.6667, 0.6667, 0.2685], ["H", 0.8333, 0.0, 0.2685], ["H", 0.6667, 0.1667, 0.2685], ["H", 0.8333, 0.5, 0.2685], ["H", 0.0, 0.8333, 0.2685], ["H", 0.0, 0.3333, 0.2685], ["O", 0.8126, 0.1358, 0.7708], ["Ga", 0.5049, 0.1972, 0.9441], ["Tb", 0.5429, 0.7496, 0.8645], ["O", 0.515, 0.6117, 0.8199], ["Ga", 0.7503, 0.0024, 0.9364], ["O", 0.5999, 0.8593, 0.9115], ["O", 0.4953, 0.4904, 0.9632], ["Ga", 0.8808, 0.7451, 0.7379], ["O", 0.6596, 0.8394, 0.6612], ["O", 0.8435, 0.6575, 0.6624], ["O", 0.6293, 0.2132, 0.8106], ["O", 0.7357, 0.7262, 0.7113], ["Ga", 0.4998, 0.0214, 0.814], ["Tb", 0.1773, 0.0798, 0.6973], ["Tb", 0.3277, 0.1628, 0.8718], ["O", 0.0586, 0.8827, 0.725], ["O", 0.1225, 0.6311, 0.839], ["Ga", 0.8636, 0.5876, 0.7962], ["O", 0.6156, 0.8176, 0.7671], ["O", 0.1669, 0.326, 0.6636], ["O", 0.8976, 0.5982, 0.7169], ["O", 0.0045, 0.0022, 0.9603], ["Ga", 0.8035, 0.4059, 0.7284], ["Tb", 0.0333, 0.8519, 0.9306], ["O", 0.0462, 0.6808, 0.7797], ["O", 0.0126, 0.7143, 0.8862], ["O", 0.3272, 0.7162, 0.8863], ["Ga", 0.9799, 0.1052, 0.8865], ["O", 0.145, 0.2243, 0.7294], ["O", 0.2014, 0.7134, 0.7083], ["O", 0.9516, 0.3639, 0.718], ["Ga", 0.2427, 0.5157, 0.8821], ["O", 0.5043, 0.3588, 0.8501], ["O", 0.9538, 0.1453, 0.8447], ["O", 0.2747, 0.0615, 0.7712], ["Tb", 0.5026, 0.2232, 0.7606], ["O", 0.2897, 0.9691, 0.9019], ["O", 0.8397, 0.5866, 0.8373], ["O", 0.4052, 0.5266, 0.9016], ["O", 0.8326, 0.0296, 0.7192], ["Ga", 0.8067, 0.275, 0.7951], ["O", 0.3408, 0.0311, 0.831], ["O", 0.4935, 0.2905, 0.9091], ["O", 0.3489, 0.5243, 0.7316], ["O", 0.6871, 0.8504, 0.9643], ["O", 0.0566, 0.9209, 0.8375], ["Ga", 0.8308, 0.1874, 0.7004], ["Ga", 0.9309, 0.9864, 0.8239], ["O", 0.3561, 0.6741, 0.9622], ["Ga", 0.6397, 0.438, 0.8803], ["O", 0.6773, 0.3325, 0.9614], ["Ga", 0.1296, 0.5825, 0.7998], ["Ga", 0.4329, 0.7002, 0.7507], ["O", 0.353, 0.1726, 0.6623], ["O", 0.1646, 0.8439, 0.662], ["O", 0.5219, 0.5059, 0.6634], ["Tb", 0.3035, 0.3383, 0.9339], ["Ga", 0.4096, 0.4139, 0.8225], ["O", 0.6178, 0.3872, 0.7164], ["Ga", 0.2828, 0.3646, 0.7568], ["Ga", 0.0304, 0.681, 0.6846], ["O", 0.1732, 0.2068, 0.8947], ["Ga", 0.6725, 0.5472, 0.6891], ["O", 0.8174, 0.1611, 0.9635], ["Ga", 0.9618, 0.5326, 0.8662], ["Ga", 0.1947, 0.0487, 0.8075], ["O", 0.761, 0.8286, 0.8337], ["Ga", 0.3781, 0.829, 0.6863], ["Tb", 0.1738, 0.4792, 0.6959], ["O", 0.0012, 0.5083, 0.9622], ["O", 0.4859, 0.8845, 0.8392], ["Tb", 0.3687, 0.8312, 0.9307], ["O", 0.788, 0.6862, 0.7754], ["O", 0.1865, 0.8342, 0.9613], ["O", 0.7901, 0.4074, 0.8878], ["O", 0.0186, 0.5191, 0.6628], ["O", 0.6657, 0.3217, 0.6623], ["O", 0.981, 0.9848, 0.6643], ["Ga", 0.1019, 0.3078, 0.8247], ["O", 0.6662, 0.1712, 0.7202], ["O", 0.2904, 0.6876, 0.7761], ["Tb", 0.2436, 0.8582, 0.7508], ["O", 0.1496, 0.3374, 0.9631], ["O", 0.4307, 0.3743, 0.7796], ["O", 0.3394, 0.1763, 0.9627], ["O", 0.261, 0.4628, 0.8421], ["Tb", 0.2441, 0.8336, 0.8603], ["Ga", 0.6411, 0.9985, 0.7478], ["O", 0.8332, 0.157, 0.6612], ["O", 0.4884, 0.9996, 0.6636], ["O", 0.8304, 0.6844, 0.9586], ["O", 0.0518, 0.443, 0.89], ["O", 0.4839, 0.852, 0.7219], ["O", 0.8563, 0.1401, 0.9077], ["O", 0.9769, 0.3932, 0.8143], ["O", 0.336, 0.6679, 0.6624], ["O", 0.7817, 0.4116, 0.771], ["O", 0.9959, 0.0149, 0.7846], ["Ga", 0.6672, 0.7331, 0.7972], ["O", 0.9176, 0.9106, 0.8928], ["Tb", 0.6215, 0.6664, 0.9325], ["Ga", 0.8799, 0.7553, 0.8646], ["Ga", 0.8043, 0.8944, 0.688], ["O", 0.5067, 0.0279, 0.9603], ["O", 0.3775, 0.0864, 0.7171], ["O", 0.2338, 0.2214, 0.8266], ["Tb", 0.8898, 0.3509, 0.9287], ["Ga", 0.5209, 0.186, 0.6878], ["Ga", 0.9892, 0.1482, 0.7585], ["O", 0.4892, 0.0005, 0.771], ["O", 0.1253, 0.3249, 0.7812], ["O", 0.6953, 0.6338, 0.8858]]}, "structure_after_r2scan": {"lattice_angstrom": [[9.228, 5.328, 0.0], [-9.228, 5.328, 0.0], [0.0, 0.0, 43.84]], "sites_fractional": [["Si", 0.0006, 0.5004, 0.6253], ["Si", 0.1669, 0.8341, 0.6245], ["Si", 0.9926, 0.9935, 0.6254], ["Si", 0.1656, 0.3288, 0.6265], ["Si", 0.3324, 0.6639, 0.6252], ["Si", 0.3361, 0.1675, 0.6251], ["Si", 0.5033, 0.4993, 0.6268], ["Si", 0.6643, 0.8332, 0.6249], ["Si", 0.4976, 0.9977, 0.6252], ["Si", 0.6654, 0.3304, 0.6252], ["Si", 0.8335, 0.6637, 0.6245], ["Si", 0.8331, 0.1656, 0.6248], ["C", 0.167, 0.6668, 0.6108], ["C", 0.3333, 0.9997, 0.6107], ["C", 0.1642, 0.1614, 0.6122], ["C", 0.334, 0.4974, 0.6122], ["C", 0.4974, 0.8317, 0.6111], ["C", 0.5006, 0.3331, 0.6107], ["C", 0.6676, 0.6668, 0.6113], ["C", 0.8317, 0.9988, 0.6104], ["C", 0.6647, 0.1638, 0.6113], ["C", 0.8324, 0.4969, 0.611], ["C", 0.999, 0.8312, 0.6109], ["C", 0.0007, 0.3334, 0.6114], ["Si", 0.1667, 0.6666, 0.5677], ["Si", 0.3334, 0.9999, 0.5676], ["Si", 0.166, 0.1655, 0.5683], ["Si", 0.3336, 0.4994, 0.5684], ["Si", 0.4994, 0.8331, 0.5678], ["Si", 0.5, 0.3335, 0.5678], ["Si", 0.6667, 0.6665, 0.568], ["Si", 0.8333, 0.9998, 0.5676], ["Si", 0.6659, 0.1659, 0.5679], ["Si", 0.8329, 0.4991, 0.5677], ["Si", 0.9997, 0.833, 0.5676], ["Si", 0.0004, 0.3337, 0.5681], ["C", 0.1667, 0.5, 0.5534], ["C", 0.3333, 0.8333, 0.5534], ["C", 0.1667, 1.0, 0.5534], ["C", 0.3333, 0.3333, 0.5534], ["C", 0.5, 0.6667, 0.5534], ["C", 0.5, 0.1667, 0.5534], ["C", 0.6667, 0.5, 0.5534], ["C", 0.8333, 0.8333, 0.5534], ["C", 0.6667, 1.0, 0.5534], ["C", 0.8333, 0.3333, 0.5534], ["C", 0.0, 0.6667, 0.5534], ["C", 0.0, 0.1667, 0.5534], ["Si", 0.1667, 0.5, 0.5102], ["Si", 0.3333, 0.8333, 0.5102], ["Si", 0.1667, 1.0, 0.5102], ["Si", 0.3333, 0.3333, 0.5102], ["Si", 0.5, 0.6667, 0.5102], ["Si", 0.5, 0.1667, 0.5102], ["Si", 0.6667, 0.5, 0.5102], ["Si", 0.8333, 0.8333, 0.5102], ["Si", 0.6667, 1.0, 0.5102], ["Si", 0.8333, 0.3333, 0.5102], ["Si", 0.0, 0.6667, 0.5102], ["Si", 0.0, 0.1667, 0.5102], ["C", 0.1667, 0.6667, 0.4958], ["C", 0.3333, 0.0, 0.4958], ["C", 0.1667, 0.1667, 0.4958], ["C", 0.3333, 0.5, 0.4958], ["C", 0.5, 0.8333, 0.4958], ["C", 0.5, 0.3333, 0.4958], ["C", 0.6667, 0.6667, 0.4958], ["C", 0.8333, 0.0, 0.4958], ["C", 0.6667, 0.1667, 0.4958], ["C", 0.8333, 0.5, 0.4958], ["C", 0.0, 0.8333, 0.4958], ["C", 0.0, 0.3333, 0.4958], ["Si", 0.1667, 0.6667, 0.4528], ["Si", 0.3333, 0.0, 0.4528], ["Si", 0.1667, 0.1667, 0.4528], ["Si", 0.3333, 0.5, 0.4528], ["Si", 0.5, 0.8333, 0.4528], ["Si", 0.5, 0.3333, 0.4528], ["Si", 0.6667, 0.6667, 0.4528], ["Si", 0.8333, 0.0, 0.4528], ["Si", 0.6667, 0.1667, 0.4528], ["Si", 0.8333, 0.5, 0.4528], ["Si", 0.0, 0.8333, 0.4528], ["Si", 0.0, 0.3333, 0.4528], ["C", 1.0, 0.5, 0.4386], ["C", 0.1667, 0.8333, 0.4386], ["C", 0.0, 0.0, 0.4386], ["C", 0.1667, 0.3333, 0.4386], ["C", 0.3333, 0.6667, 0.4386], ["C", 0.3333, 0.1667, 0.4386], ["C", 0.5, 0.5, 0.4386], ["C", 0.6667, 0.8333, 0.4386], ["C", 0.5, 1.0, 0.4386], ["C", 0.6667, 0.3333, 0.4386], ["C", 0.8333, 0.6667, 0.4386], ["C", 0.8333, 0.1667, 0.4386], ["Si", 1.0, 0.5, 0.3954], ["Si", 0.1667, 0.8333, 0.3954], ["Si", 0.0, 0.0, 0.3954], ["Si", 0.1667, 0.3333, 0.3954], ["Si", 0.3333, 0.6667, 0.3954], ["Si", 0.3333, 0.1667, 0.3954], ["Si", 0.5, 0.5, 0.3954], ["Si", 0.6667, 0.8333, 0.3954], ["Si", 0.5, 1.0, 0.3954], ["Si", 0.6667, 0.3333, 0.3954], ["Si", 0.8333, 0.6667, 0.3954], ["Si", 0.8333, 0.1667, 0.3954], ["C", 0.1667, 0.6667, 0.381], ["C", 0.3333, 0.0, 0.381], ["C", 0.1667, 0.1667, 0.381], ["C", 0.3333, 0.5, 0.381], ["C", 0.5, 0.8333, 0.381], ["C", 0.5, 0.3333, 0.381], ["C", 0.6667, 0.6667, 0.381], ["C", 0.8333, 0.0, 0.381], ["C", 0.6667, 0.1667, 0.381], ["C", 0.8333, 0.5, 0.381], ["C", 0.0, 0.8333, 0.381], ["C", 0.0, 0.3333, 0.381], ["H", 0.1667, 0.6667, 0.3566], ["H", 0.3333, 0.0, 0.3566], ["H", 0.1667, 0.1667, 0.3566], ["H", 0.3333, 0.5, 0.3566], ["H", 0.5, 0.8333, 0.3566], ["H", 0.5, 0.3333, 0.3566], ["H", 0.6667, 0.6667, 0.3566], ["H", 0.8333, 0.0, 0.3566], ["H", 0.6667, 0.1667, 0.3566], ["H", 0.8333, 0.5, 0.3566], ["H", 0.0, 0.8333, 0.3566], ["H", 0.0, 0.3333, 0.3566], ["Si", 0.0017, 0.5033, 0.9989], ["Si", 0.1687, 0.8312, 0.9993], ["Si", 0.0031, 0.002, 0.9979], ["Si", 0.1604, 0.3346, 0.0003], ["Si", 0.3359, 0.6656, 0.9996], ["Si", 0.3316, 0.1674, 0.0013], ["Si", 0.4963, 0.4969, 0.0005], ["Si", 0.6708, 0.8385, 0.0016], ["Si", 0.5015, 0.0051, 0.9997], ["Si", 0.6707, 0.3363, 0.9999], ["Si", 0.8327, 0.67, 0.9969], ["Si", 0.8315, 0.1662, 0.0011], ["C", 0.1693, 0.6669, 0.014], ["C", 0.3335, 0.0006, 0.0138], ["C", 0.1661, 0.1685, 0.014], ["C", 0.3319, 0.4989, 0.0146], ["C", 0.5018, 0.8377, 0.0136], ["C", 0.5017, 0.3332, 0.0143], ["C", 0.6654, 0.6669, 0.0133], ["C", 0.8375, 0.0027, 0.0146], ["C", 0.6659, 0.1683, 0.0146], ["C", 0.834, 0.5045, 0.0129], ["C", 0.0009, 0.8334, 0.0127], ["C", 0.996, 0.3345, 0.0147], ["Si", 0.1668, 0.6663, 0.057], ["Si", 0.3333, 0.9997, 0.0573], ["Si", 0.1661, 0.1666, 0.0572], ["Si", 0.3328, 0.4997, 0.0574], ["Si", 0.5, 0.8345, 0.0572], ["Si", 0.5005, 0.3333, 0.0574], ["Si", 0.6667, 0.6664, 0.057], ["Si", 0.8349, 0.0007, 0.0574], ["Si", 0.6662, 0.1668, 0.0576], ["Si", 0.8335, 0.5012, 0.0566], ["Si", 0.9998, 0.8328, 0.0564], ["Si", 0.9991, 0.3336, 0.0574], ["C", 0.1667, 0.5, 0.0717], ["C", 0.3333, 0.8333, 0.0717], ["C", 0.1667, 1.0, 0.0717], ["C", 0.3333, 0.3333, 0.0717], ["C", 0.5, 0.6667, 0.0717], ["C", 0.5, 0.1667, 0.0717], ["C", 0.6667, 0.5, 0.0717], ["C", 0.8333, 0.8333, 0.0717], ["C", 0.6667, 1.0, 0.0717], ["C", 0.8333, 0.3333, 0.0717], ["C", 0.0, 0.6667, 0.0717], ["C", 0.0, 0.1667, 0.0717], ["Si", 0.1667, 0.5, 0.1149], ["Si", 0.3333, 0.8333, 0.1149], ["Si", 0.1667, 1.0, 0.1149], ["Si", 0.3333, 0.3333, 0.1149], ["Si", 0.5, 0.6667, 0.1149], ["Si", 0.5, 0.1667, 0.1149], ["Si", 0.6667, 0.5, 0.1149], ["Si", 0.8333, 0.8333, 0.1149], ["Si", 0.6667, 1.0, 0.1149], ["Si", 0.8333, 0.3333, 0.1149], ["Si", 0.0, 0.6667, 0.1149], ["Si", 0.0, 0.1667, 0.1149], ["C", 0.1667, 0.6667, 0.1293], ["C", 0.3333, 0.0, 0.1293], ["C", 0.1667, 0.1667, 0.1293], ["C", 0.3333, 0.5, 0.1293], ["C", 0.5, 0.8333, 0.1293], ["C", 0.5, 0.3333, 0.1293], ["C", 0.6667, 0.6667, 0.1293], ["C", 0.8333, 0.0, 0.1293], ["C", 0.6667, 0.1667, 0.1293], ["C", 0.8333, 0.5, 0.1293], ["C", 0.0, 0.8333, 0.1293], ["C", 0.0, 0.3333, 0.1293], ["Si", 0.1667, 0.6667, 0.1723], ["Si", 0.3333, 0.0, 0.1723], ["Si", 0.1667, 0.1667, 0.1723], ["Si", 0.3333, 0.5, 0.1723], ["Si", 0.5, 0.8333, 0.1723], ["Si", 0.5, 0.3333, 0.1723], ["Si", 0.6667, 0.6667, 0.1723], ["Si", 0.8333, 0.0, 0.1723], ["Si", 0.6667, 0.1667, 0.1723], ["Si", 0.8333, 0.5, 0.1723], ["Si", 0.0, 0.8333, 0.1723], ["Si", 0.0, 0.3333, 0.1723], ["C", 1.0, 0.5, 0.1865], ["C", 0.1667, 0.8333, 0.1865], ["C", 0.0, 0.0, 0.1865], ["C", 0.1667, 0.3333, 0.1865], ["C", 0.3333, 0.6667, 0.1865], ["C", 0.3333, 0.1667, 0.1865], ["C", 0.5, 0.5, 0.1865], ["C", 0.6667, 0.8333, 0.1865], ["C", 0.5, 1.0, 0.1865], ["C", 0.6667, 0.3333, 0.1865], ["C", 0.8333, 0.6667, 0.1865], ["C", 0.8333, 0.1667, 0.1865], ["Si", 1.0, 0.5, 0.2297], ["Si", 0.1667, 0.8333, 0.2297], ["Si", 0.0, 0.0, 0.2297], ["Si", 0.1667, 0.3333, 0.2297], ["Si", 0.3333, 0.6667, 0.2297], ["Si", 0.3333, 0.1667, 0.2297], ["Si", 0.5, 0.5, 0.2297], ["Si", 0.6667, 0.8333, 0.2297], ["Si", 0.5, 1.0, 0.2297], ["Si", 0.6667, 0.3333, 0.2297], ["Si", 0.8333, 0.6667, 0.2297], ["Si", 0.8333, 0.1667, 0.2297], ["C", 0.1667, 0.6667, 0.2441], ["C", 0.3333, 0.0, 0.2441], ["C", 0.1667, 0.1667, 0.2441], ["C", 0.3333, 0.5, 0.2441], ["C", 0.5, 0.8333, 0.2441], ["C", 0.5, 0.3333, 0.2441], ["C", 0.6667, 0.6667, 0.2441], ["C", 0.8333, 0.0, 0.2441], ["C", 0.6667, 0.1667, 0.2441], ["C", 0.8333, 0.5, 0.2441], ["C", 0.0, 0.8333, 0.2441], ["C", 0.0, 0.3333, 0.2441], ["H", 0.1667, 0.6667, 0.2685], ["H", 0.3333, 0.0, 0.2685], ["H", 0.1667, 0.1667, 0.2685], ["H", 0.3333, 0.5, 0.2685], ["H", 0.5, 0.8333, 0.2685], ["H", 0.5, 0.3333, 0.2685], ["H", 0.6667, 0.6667, 0.2685], ["H", 0.8333, 0.0, 0.2685], ["H", 0.6667, 0.1667, 0.2685], ["H", 0.8333, 0.5, 0.2685], ["H", 0.0, 0.8333, 0.2685], ["H", 0.0, 0.3333, 0.2685], ["O", 0.7912, 0.1111, 0.7702], ["Ga", 0.5005, 0.1921, 0.9442], ["Tb", 0.5168, 0.7256, 0.8652], ["O", 0.4932, 0.5928, 0.8193], ["Ga", 0.719, 0.9962, 0.9368], ["O", 0.5771, 0.8451, 0.9118], ["O", 0.4882, 0.4842, 0.9629], ["Ga", 0.857, 0.7123, 0.738], ["O", 0.6577, 0.8403, 0.6618], ["O", 0.8416, 0.6587, 0.6626], ["O", 0.6486, 0.1812, 0.8247], ["O", 0.717, 0.7008, 0.7111], ["Ga", 0.4903, 0.0105, 0.8173], ["Tb", 0.1636, 0.0625, 0.6961], ["Tb", 0.3022, 0.1453, 0.8716], ["O", 0.0326, 0.843, 0.7207], ["O", 0.0936, 0.6125, 0.838], ["Ga", 0.8306, 0.5549, 0.796], ["O", 0.5915, 0.8016, 0.7674], ["O", 0.1627, 0.3205, 0.6634], ["O", 0.8598, 0.5597, 0.7153], ["O", 0.0102, 0.0013, 0.9609], ["Ga", 0.7802, 0.3709, 0.7294], ["Tb", 0.0294, 0.8505, 0.9302], ["O", 0.0103, 0.649, 0.7773], ["O", 0.9899, 0.6966, 0.8857], ["O", 0.2999, 0.695, 0.8868], ["Ga", 0.9529, 0.0879, 0.8868], ["O", 0.1317, 0.2012, 0.729], ["O", 0.1788, 0.6955, 0.7088], ["O", 0.9361, 0.3401, 0.7197], ["Ga", 0.2197, 0.4955, 0.8816], ["O", 0.4826, 0.3412, 0.8494], ["O", 0.9344, 0.1257, 0.8444], ["O", 0.2432, 0.0381, 0.7693], ["Tb", 0.4709, 0.2039, 0.7578], ["O", 0.2588, 0.9503, 0.9013], ["O", 0.813, 0.5636, 0.8371], ["O", 0.3852, 0.5104, 0.9003], ["O", 0.8342, 0.0107, 0.7187], ["Ga", 0.7861, 0.2447, 0.7966], ["O", 0.3249, 0.0202, 0.83], ["O", 0.4773, 0.2716, 0.9084], ["O", 0.3231, 0.5081, 0.7327], ["O", 0.684, 0.849, 0.964], ["O", 0.0391, 0.9044, 0.8375], ["Ga", 0.8206, 0.1628, 0.7009], ["Ga", 0.9103, 0.9663, 0.8236], ["O", 0.3531, 0.67, 0.9628], ["Ga", 0.6194, 0.4196, 0.8792], ["O", 0.6723, 0.3279, 0.9614], ["Ga", 0.1037, 0.5643, 0.7989], ["Ga", 0.4094, 0.6833, 0.7511], ["O", 0.3472, 0.1676, 0.6627], ["O", 0.1675, 0.8387, 0.6627], ["O", 0.519, 0.5007, 0.6637], ["Tb", 0.2916, 0.3254, 0.9339], ["Ga", 0.3867, 0.3953, 0.822], ["O", 0.5885, 0.3537, 0.7163], ["Ga", 0.2578, 0.3443, 0.7563], ["Ga", 0.0145, 0.6759, 0.6856], ["O", 0.1471, 0.1893, 0.8954], ["Ga", 0.6669, 0.5197, 0.688], ["O", 0.8134, 0.1571, 0.9637], ["Ga", 0.9384, 0.5145, 0.8662], ["Ga", 0.1742, 0.0301, 0.8067], ["O", 0.74, 0.8083, 0.8334], ["Ga", 0.3529, 0.8241, 0.6858], ["Tb", 0.1554, 0.4681, 0.6952], ["O", 0.9993, 0.5056, 0.9622], ["O", 0.4492, 0.8542, 0.8396], ["Tb", 0.35, 0.816, 0.9308], ["O", 0.7572, 0.6551, 0.7749], ["O", 0.1808, 0.8299, 0.9618], ["O", 0.7704, 0.3944, 0.8889], ["O", 0.0095, 0.5158, 0.6629], ["O", 0.6602, 0.3266, 0.663], ["O", 0.9738, 0.9737, 0.6637], ["Ga", 0.0801, 0.2869, 0.8237], ["O", 0.6536, 0.1486, 0.7196], ["O", 0.2693, 0.675, 0.7771], ["Tb", 0.2251, 0.8383, 0.7504], ["O", 0.1464, 0.3353, 0.9637], ["O", 0.4062, 0.3543, 0.7792], ["O", 0.3373, 0.1717, 0.9632], ["O", 0.2379, 0.442, 0.8416], ["Tb", 0.2228, 0.816, 0.8592], ["Ga", 0.6142, 0.9826, 0.7493], ["O", 0.8335, 0.1638, 0.6613], ["O", 0.4844, 0.9962, 0.6641], ["O", 0.8259, 0.6816, 0.959], ["O", 0.0299, 0.425, 0.8892], ["O", 0.45, 0.8404, 0.7243], ["O", 0.83, 0.1261, 0.9074], ["O", 0.9622, 0.3751, 0.8121], ["O", 0.3282, 0.6654, 0.6631], ["O", 0.7415, 0.3701, 0.7724], ["O", 0.9688, 0.9857, 0.784], ["Ga", 0.6461, 0.7145, 0.7967], ["O", 0.8929, 0.8927, 0.8927], ["Tb", 0.6201, 0.6623, 0.9331], ["Ga", 0.8573, 0.7371, 0.8647], ["Ga", 0.7979, 0.8682, 0.6877], ["O", 0.5047, 0.0209, 0.9595], ["O", 0.3598, 0.0586, 0.716], ["O", 0.2121, 0.2017, 0.8261], ["Tb", 0.8773, 0.3445, 0.9295], ["Ga", 0.509, 0.1738, 0.6868], ["Ga", 0.9659, 0.1175, 0.7567], ["O", 0.4813, 0.0055, 0.7741], ["O", 0.0983, 0.2908, 0.7805], ["O", 0.6735, 0.6155, 0.8854]]}, "definitions": "The barrier for holes is the channel's valence edge less the insulator's, and that for electrons is the insulator's conduction edge less the channel's. By our own rule, the glass's valence edge passes over one filled level for every 20 anions, which in oxides usually puts it 0.2 to 0.7 eV under the highest, and with nitrogen can put it further. Its conduction edge passes over up to as many empty levels that are spread over fewer than ten atoms.", "run_times": ["r²SCAN and HSE06 on the channel's crystal in our DFT code (8 atoms): 8 s on 16 vCPUs (Intel Xeon).", "melt, quench and vibrations of the glass with PET-MAD, 6 runs (115 atoms): 1,170 to 2,497 s each on 4 vCPUs (AMD EPYC, Intel Xeon).", "r²SCAN relaxation of the glass in our DFT code, 6 runs (115 atoms): 179 to 767 s each on 16 vCPUs (Intel Xeon).", "levels of the glass in our DFT code, once with HSE06 and twice with dielectric-dependent PBE0, 6 runs (115 atoms): 615 to 2,242 s each on 16 vCPUs (Intel Xeon).", "melt and quench of the insulator on the channel with PET-MAD, 10 runs (280 atoms): 1,416 to 3,960 s each on 16 vCPUs (AMD EPYC).", "r²SCAN relaxation of the stack in our DFT code, 10 runs (376 atoms): 241 to 422 s each on 16 vCPUs (Intel Xeon)."]}